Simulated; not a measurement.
{"formula": "Ti5B2Te", "space_group": "I4/mcm", "property": "electric field gradients and quadrupole couplings", "method": {"name": "r²SCAN", "program": "dft", "known_error": "In our tests on 74 crystals, none a known magnet or with a U, 83 quadrupole couplings lay typically 10% from the measured ones, but small ones can be far off, and in four salts with nearly degenerate d orbitals Fe's Mössbauer splittings were mostly 1.6 to 3 times too large."}, "notes": ["The gradients are for atoms at rest. Vzz is the tensor's principal value of largest size. A coupling is the size of eQVzz/h, for the isotope's tabulated quadrupole moment Q (Stone, IAEA, INDC(NDS)-0833, 2021). A site's number counts its element's sites in the structure's order.", "Spin–orbit coupling is left out, which can move the gradients at and beside Te. In our tests it moved some heavy elements' by next to nothing, and Bi's in Bi₂Se₃ by over half.", "The gradients are those of the magnetic state, whose order, uneven filling of the orbitals or slight distortion can give a site a gradient or an asymmetry that the structure's symmetry forbids. Where it makes a site's atoms differ, the largest is given. An NQR line leaves out the hyperfine field of that order, which would split it."], "caution": "Some of these results are doubtful; see the notes after them.", "values": {"sites": {"Ti1": {"Vzz_1e21_V_per_m2": 8.07, "asymmetry": 0.0, "isotope": "49Ti", "quadrupole_coupling_size_MHz": 48.2, "highest_NQR_line_MHz": 10.3}, "Ti2": {"Vzz_1e21_V_per_m2": -2.84, "asymmetry": 0.16, "isotope": "49Ti", "quadrupole_coupling_size_MHz": 17.0, "highest_NQR_line_MHz": 3.63}, "B": {"Vzz_1e21_V_per_m2": 0.48, "asymmetry": 0.04, "Vzz_axis": "at right angles to c (towards a neighbouring B)", "isotope": "11B", "quadrupole_coupling_size_MHz": 0.471, "highest_NQR_line_MHz": 0.236}, "Te": {"Vzz_1e21_V_per_m2": 10.8, "asymmetry": 0.0}}}, "structure": {"cell": {"a": 6.195, "c": 11.994}, "sites": [["Ti", "4c", 0, 0, 0], ["Ti", "16l", 0.1712, 0.6712, 0.1247], ["B", "8h", 0.388, 0.888, 0], ["Te", "4a", 0, 0, 0.25]], "relaxed_in": "r²SCAN", "starting_structure": "a calculated one from the Alexandria database"}, "ground_state": {"method": "r²SCAN", "program": "dft", "energy_above_hull_meV_per_atom": 47, "magnetic_order": "ferromagnetic", "kind_of_order_is_decided_in_this_method": false}, "notes_on_the_results": {"notes": ["Among the atoms of B, Vzz lies along 2 different directions.", "By Löwdin's projections, B's p orbital along the axis of Vzz holds 0.86 electrons, and the two across it 1.01 each on average. These counts move charge from anions to cations, so they compare only between sites with like neighbours, and to about 0.03 electron. In our tests an imbalance of under 0.2 electron followed the gradient poorly.", "At Ti1, Ti2 and Te, a coarser mesh of k-points may change the gradient by up to a quarter, or by 0.04 × 10²¹ V/m² where it is small.", "The remaining notes are on the crystal's structure and ground state.", "The magnetic order is undecided, since the lowest states are too close to rank with confidence. DFT often gives a metal weak moments that the real one lacks, so this one's may not be real."]}, "run_times": {"this_property": ["r²SCAN single point with electric field gradients, 2 runs (16 atoms, spin-polarised): 32 s (432 k-points) and 45 s (864 k-points) on 16 vCPUs (AMD EPYC).", "r²SCAN single point (16 atoms, 432 k-points, spin-polarised): 39 s on 16 vCPUs (AMD EPYC).", "Together these used 31 vCPU-minutes."]}}